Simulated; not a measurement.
{"formula": "BiMg2O2(PO4)", "space_group": "Pnma", "property": "point defect", "of": {"defect": "Pb on Bi's site"}, "method": {"name": "r²SCAN supercell at one k-point, searched from several starting structures in PBEsol, relaxed in VASP, given its energies by single points in our DFT code, corrected for its size, and set against HSE06's band edges", "program": "VASP 6.6.1 for the supercells' structures, with our DFT code for their energies, our DFT code for the band edges and the permittivity, and pydefect 0.10.1 for the correction", "known_error": "Twenty-four acceptors' levels were 0.26 eV from measured ones on average, and mostly too deep, and localised holes were up to 0.8 eV too deep; formation energies were 0.5 eV off for Schottky and Frenkel pairs, nearly all in halides, and a like calculation of neutral oxygen vacancies was 0.8 eV off. All those tests but the oxygen vacancies' had VASP's energies for the supercells, and not our DFT code's. The cells weren't relaxed again in our DFT code, which would usually change the energies only slightly."}, "notes": ["Charges from +1 to −1 were calculated, in a supercell of 80 atoms whose images lie 9.4 Å apart. There, at one mean-value k-point, away from Γ, VASP relaxed eight defect structures with PBEsol, and then, with r²SCAN, the best at each charge that the defect held. A relaxation stops, often at its first step in the second functional, once it is predicted to gain under 4 meV more in the first or 8 meV in the second, and that gain is counted. One that runs out of steps may have up to 50 meV left. The size correction (after Kumagai and Oba) uses a static permittivity of 7.6 to 16.2 by axis.", "Spin–orbit coupling is left out, and could move a level in the 6p shell of Pb by half an eV or more, though hardly one in its 6s shell.", "Only the nearest neighbours are listed, so longer bonds may be left out. In such a compound of Bi, HSE06's gap may be too wide as well as too narrow, and the levels' depths err with it. The edges' error also passes into the formation energies of charged states, and of those with a shallow or localised carrier.", "The remaining notes are on the crystal's structure and ground state.", "With spin–orbit coupling a gap in r²SCAN is usually too narrow, so it needn't be nearer the real one than the gap without."], "caution": "Some of these results are doubtful; see the notes after them.", "structure": {"cell": {"a": 11.901, "b": 5.286, "c": 7.808}, "sites": [["Bi", "4c", 0.0971, 0.25, 0.0088], ["Mg", "4c", 0.4011, 0.25, 0.1906], ["Mg", "4c", 0.4058, 0.25, 0.7984], ["P", "4c", 0.1983, 0.25, 0.4823], ["O", "4c", 0.2551, 0.25, 0.3068], ["O", "4c", 0.284, 0.25, 0.6274], ["O", "8d", 0.0045, 0.5019, 0.8281], ["O", "8d", 0.1245, 0.0077, 0.4946]], "relaxed_in": "r²SCAN", "starting_structure": "a calculated one from the Materials Project"}, "values": {"host_band_gap_eV": 5.08, "stable_charges": [1, 0, -1], "transition_levels": [{"charges": "+1/0", "above_valence_band_eV": null, "below_conduction_band_eV": null}, {"charges": "0/-1", "above_valence_band_eV": 1.72, "below_conduction_band_eV": 3.36, "kind": "hole localised at the defect"}], "formation_energy_with_fermi_level_at_valence_band_top_eV": {"+1": 0.4, "0": 1.04, "-1": 2.76}, "formation_energy_with_fermi_level_in_mid_gap_eV": 0.21, "growth_for_these_energies": {"favours_the_defect": "most", "chemical_potentials_from_elements_at_0_K_eV": {"Pb": -1.4, "Bi": -1.7}, "in_equilibrium_with": ["O₂ gas at 1000 K and 1 bar", "solid MgO from the Materials Project", "solid Pb₂Mg(PO₄)₂ from OQMD"]}, "unpaired_electrons": {"+1": 0, "0": 1, "-1": 0}}, "ground_state": {"method": "r²SCAN", "program": "our DFT code", "energy_above_hull_meV_per_atom": 0, "magnetic_order": "none"}, "notes_on_the_results": {"notes": ["Aligned by the mean electrostatic potential, HSE06's valence-band top lies 0.57 eV below r²SCAN's, and its conduction-band bottom 0.22 eV above r²SCAN's, whose gap is 4.29 eV with the supercell's settings. These values leave out spin–orbit coupling, which narrows the ground state's gap by 0.45 eV. Unless it is said below, a deep level stays put while those edges move, so its depth changes by that edge's shift.", "The formation energies and levels are from single points in our DFT code with r²SCAN, at the same k-point, on the structures that VASP relaxed: the perfect cell's and the defect's at charges of +1, 0 and −1, and also as the trapped hole distorts it. The elements' energies are our DFT code's too, as the chemical potentials are. The structures, the spins, the orbitals that decide which states count and the relaxation that follows a capture are VASP's. So are r²SCAN's own gap and band edges above, and the energy by which the perfect crystal traps a carrier, which therefore compares only roughly with the energies here.", "The level (+1/0) isn't settled, since if the localised hole comes out too deep, it comes out too near the valence band. The crossing (+1/−1) doesn't depend on that, and lies 1.18 eV above the valence-band top. At the level (0/−1) the hole is localised on a single Pb (one with 4 O neighbours). Its energy is taken from the orbital that it empties, in the distorted cell with that orbital filled, since r²SCAN would spread it out, and moves with the valence-band top from r²SCAN to HSE06. In our tests holes that spread this far over their neighbours came out 0.2 to 0.3 eV too deep in a cell of the usual size.", "At a charge of −1, it has 4 O at 2.37 Å, where Bi had 4 O at 2.19 to 2.23 Å. At a charge of +1, it has 5 O at 2.12 to 2.58 Å, where Bi had 4 O at 2.19 to 2.23 Å, and lies 0.3 Å off the site. At a charge of 0 the defect has the localised hole. 39% of its orbital is on one Pb, with 46% in all on four O nearby. The Pb's 4 bonds to O, of 2.37 Å, shorten by between 0.12 and 0.15 Å. The Pb moves 0.24 Å relative to those neighbours.", "The following capture's numbers are only for information, and aren't settled, since the carrier is loosely trapped, and in GaN such a one's emission came out 0.8 eV too low. At a charge of 0 the defect can capture an electron from the conduction-band bottom, which frees 3.36 eV. The atoms then move, by 3.7 amu^½ Å in mass-weighted distance, and give 1.00 eV to phonons, so the emission peaks at 2.36 eV. Of that relaxation, 0.40 eV is the correction for the cell's size, mostly for the ions' polarisation beyond it. The motion and its forces are only those within the cell. By the forces that set off that motion, the phonons' mean energy is 58 meV, and so the Huang–Rhys factor is 17. That makes the band 0.57 eV wide at half its height in the cold, and 0.63 eV at 300 K. The two states' parabolas cross 1.4 eV up, which is the classical barrier to capture without light. Any error in HSE06's gap passes into these energies.", "By this method a hole also traps itself in the perfect crystal, by 0.78 eV, so no more than the rest of its depth binds it to the defect.", "These numbers aren't settled, and are only for information. Counted from the valence-band top, the runs put the level (+1/0) at 0.64 eV.", "O₂ is taken as no richer than at 1000 K and 1 bar, and all else is at 0 K. With the Fermi level less than 2.33 eV below the conduction-band bottom its energy is below zero, so it would form until it had pushed the Fermi level back.", "The remaining notes are on the crystal's structure and ground state.", "The ground state's band edges weren't searched for again with spin–orbit coupling, so its gap with that may be too wide.", "Without spin–orbit coupling, a wide gap in r²SCAN of an oxide of Bi is typically within about 10% of the measured edge of absorption."]}, "run_times": {"this_property": ["Our DFT code, r²SCAN single point, 6 runs: from 18 s (40 atoms, 24 k-points) to 76 s (80 atoms, 1 k-point, spin-polarised) on 4 vCPUs, summing to 4.7 min.", "Our DFT code, HSE06 single point with band energies (40 atoms, 18 k-points, bands at 3 k-points): 3.0 min on 16 vCPUs (AMD EPYC).", "Our DFT code, r²SCAN single point with band energies (40 atoms, 54 k-points, bands at 4 k-points): 22 s on 16 vCPUs (Intel Xeon).", "Our DFT code, r²SCAN DFPT Γ-point phonons, permittivity and Born charges with their ground state (40 atoms, 24 k-points, further k-points of its own for the field's response): 3.3 min on 16 vCPUs (AMD EPYC).", "pydefect, finite-size charge corrections, 17 runs: 2 to 5 s each on 4 vCPUs, summing to 45 s.", "Our DFT code, r²SCAN single point with band energies (40 atoms, 54 k-points, bands at 12 k-points): 70 s on 4 vCPUs (Intel Xeon).", "Its runs, timed or not, include those on the perfect crystal, and any on an element, but not those behind its hull of competing phases."]}}